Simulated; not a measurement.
{"step": "SiC* → C* + Si*", "face": "NbSi₂(10-12)", "about": "Part of a survey of atoms and small clusters of C, B, Si and P, some with N or O, which a precursor or co-reactant might leave in the thermal atomic layer deposition of NbSi2 on itself. The slab was cut from the crystal at rev-vdW-DF2's lattice (a = 4.810, c = 6.607 Å), and is 7.6 Å thick, with its lowest 52% of atoms held and Si outermost. In rev-vdW-DF2 it had the lowest surface energy, by only 1 to 3%, of 24 endings of 6 low-index faces that aren't polar, each in its smallest cell, at chemical potentials midway between those of the film's equilibria with its two neighbouring solids. In rev-vdW-DF2's tests of this slab with Cl, CO and an adatom, a finer k-mesh than the energies' moved an energy of adsorption by up to 0.006 eV (0.5%), a wider cell (where the site was the same) by 0.01 eV (1.0%), and more held layers by 0.03 eV (2.5%), where the percentages are of those energies' mean size.", "method": "Plane-wave PAW DFT in our DFT code. rev-vdW-DF2 made the structures and vibrations, from starts that learned potentials proposed, and r²SCAN+rVV10, optB88-vdW and RPBE are single points on those structures. optB88-vdW is close kin to rev-vdW-DF2, so their agreement shows little, and RPBE has no dispersion, so it binds large fragments too weakly. A star marks what is adsorbed. Each fragment is alone in its cell on a clean face, where a film that grows is crowded and rough. Energies are electronic, with no zero-point energy unless they say so. The slab is Nb27Si60, with its lowest 45 atoms held, in a cell of 1.53 nm² by 22.5 Å, with a dipole correction. Its k-mesh is 2×2 shifted for structures and 3×3 shifted for energies, which are extrapolated from a Gaussian smearing of 0.2 eV. Each energy had a search for lower electronic states. rev-vdW-DF2's also tested for a magnet, and the other methods have spin only where it found one. Wavenumbers are with the slab held still, so by the reduced mass the stretch of a bond to one of its atoms is too low, by up to about half where that atom is much the lighter. Reactants and products are each at their lowest found, and apart, from runs that aren't among those timed here. Atoms count as bonded within 1.22 times the sum of their covalent radii plus 0.1 Å, and hollows of different stacking aren't told apart.", "search": "The learned potential PET-MAD began 18 scans and 40 guesses with the bonds half made, and refined the lowest, which it also tried at 24 other places. Another learned potential climbed from 32 copies of the lowest tops. DFT tried 4 of the lowest paths, and a lower one may exist. Moves between sites and conformers are taken to be faster than the step. One calculator jumped between all these structures, which is the likely cause of any warning on its trajectory's energy.", "known_errors": ["Against 15 barriers of small molecules on Ru, Rh, Ir and NiAl, derived from measurements (three are those of functionals that match molecular beams, one of them RPBE), the mean absolute error was 0.41 eV (46% of the mean size) in rev-vdW-DF2, 0.50 (55%) in r²SCAN+rVV10, 0.35 (39%) in optB88-vdW and 0.16 (18%) in RPBE. On average rev-vdW-DF2 put the 7 from the gas 0.56 eV (77%) too low, the 5 splittings on the surface 0.29 eV (31%) too low and the 3 recombinations 0.28 eV (22%) too high. In rev-vdW-DF2, 29 differences between them of over 0.2 eV (0.87 on average) were 58% off, and 86% had the right sign. So rev-vdW-DF2 missed our pass mark (0.2 eV and 25%, with differences under 50% off and 85% right in sign). RPBE met it. Trends between faces are barely tested. No measured case had a halogen, a precursor or a large ligand, or was on Mo or a silicide.", "No measured case had B, Si, P, a bare cluster or a C–C scission, and the error in an energy of formation grows with each atom.", "A random 162 steps were searched again on PET-MAD alone, about three times as hard and from another seed. In rev-vdW-DF2 its top was over 0.1 eV lower (about 14% of a typical barrier) in 24, and that much higher in 11. Only 10 of the lower ones were converged saddles that lead to the products, and those were at most 0.5 eV lower.", "As a test of the program alone, VASP made r²SCAN+rVV10 single points on the same structures for 1099 steps of smaller fragments without spin. Its barriers differed from our DFT code's by a mean 0.004 eV (0.6% of their mean size), and by at most 0.03."], "outcome": "The top is a saddle that was converged on DFT's forces, with a negative curvature along its mode. DFT relaxations from its two sides gave the structures before and after it. Those could stop at 0.05 eV/Å, so either may be a shelf and no true minimum.", "top_above_the_reactants_eV": {"rev-vdW-DF2": 1.36, "r²SCAN+rVV10": 1.58, "optB88-vdW": 1.39, "RPBE": 1.28, "range": "0.30 eV, 21% of their mean size (0.22 eV without RPBE)"}, "reaction_energy_eV": {"rev-vdW-DF2": 0.89, "r²SCAN+rVV10": 1.0, "optB88-vdW": 0.84, "RPBE": 0.85, "range": "0.16 eV, 18% of their mean size (0.16 eV without RPBE)", "signs": "agree"}, "rates": {"about": "By transition-state theory, at kT/h over the highest in free energy of the top and the two sides, with no tunnelling, diffusion or count of equivalent paths. Where two fragments meet, a constant is per site, and is to be multiplied by both coverages. The adsorbate's atoms vibrate harmonically on a rigid slab, with imaginary modes and those under 50 cm⁻¹ raised to that, which understates the entropy of what is loosely bound.", "°C": [200, 300, 400], "forward": {"rev-vdW-DF2_zero_point_change_to_the_top_eV": -0.04, "rev-vdW-DF2_prefactor_over_the_top_at_300_°C_per_s": "9.0e+12", "log10_rate_constant_per_s": {"rev-vdW-DF2": [-1.1, 1.4, 3.1], "r²SCAN+rVV10": [-3.5, -0.6, 1.5], "optB88-vdW": [-1.4, 1.1, 2.9], "RPBE": [-0.3, 2.1, 3.7], "range": [3.2, 2.7, 2.2], "range_without_RPBE": [2.4, 2.0, 1.6]}}, "backward": {"rev-vdW-DF2_zero_point_change_to_the_top_eV": -0.02, "rev-vdW-DF2_prefactor_over_the_top_at_300_°C_per_s": "6.6e+12", "log10_rate_constant_per_s": {"rev-vdW-DF2": [8.0, 8.9, 9.5], "r²SCAN+rVV10": [6.8, 7.9, 8.7], "optB88-vdW": [7.1, 8.1, 8.9], "RPBE": [8.4, 9.2, 9.8], "range": [1.6, 1.3, 1.1], "range_without_RPBE": [1.2, 1.0, 0.8]}}}, "in_rev-vdW-DF2": {"apart": {"SiC*": "C to 1 Nb and 2 Si; Si to 2 Nb and 1 Si", "C*": "C to 3 Nb and 3 Si", "Si*": "Si to 1 Nb and 3 Si"}, "along_the_path": {"before": {"eV_against_the_top_on_the_structures_mesh": -0.45, "parting_C1–Si2_Å": 1.9, "bonded": "C to 1 Nb and 2 Si; Si to 1 Nb and 1 Si"}, "top": {"eV_against_the_top_on_the_structures_mesh": 0.0, "parting_C1–Si2_Å": 2.38, "bonded": "C to 1 Nb and 3 Si; Si to 2 Nb and 2 Si"}, "after": {"eV_against_the_top_on_the_structures_mesh": -0.12, "parting_C1–Si2_Å": 3.02, "bonded": "C to 1 Nb and 3 Si; Si to 2 Nb and 3 Si"}}, "at_the_top": {"bonds_to_the_slab_Å": {"C1–Si(s)": [1.9, 1.95, 2.06], "C1–Nb(s)": [2.24], "Si2–Si(s)": [2.56, 2.64], "Si2–Nb(s)": [2.77, 2.77]}, "own_bonds_Å": {"C1–Si2": 2.38}, "bader_charge_e": -2.12, "bader_charges_e": {"C1": -2.16, "Si2": 0.04}, "work_function_eV": {"clean": 4.98, "with_it": 5.04}, "d_band_centre_of_the_bonded_atoms_when_clean_eV": 0.6, "largest_move_of_a_slab_atom_Å": 0.46, "wavenumbers_cm-1": "25i 179 229 449 479 514", "structure_Å": "C1 0.00 0.00 0.26; Si2 2.24 0.64 0.72; Nb(s) 0.92 0.55 -1.71; Si(s) -1.54 -0.71 -0.61; Si(s) 1.27 -1.58 -0.11; Si(s) -0.57 1.86 0.13; Nb(s) 3.87 -0.63 -1.13; Si(s) 1.70 2.89 -0.55"}}, "run_times": ["a search for a fragment's poses with the learned potential PET-MAD (89 atoms): 218 s on 16 vCPUs (AMD EPYC).", "a search for a step's saddles with the learned potential PET-MAD (89 atoms): 819 s on 16 vCPUs (AMD EPYC).", "rev-vdW-DF2 search for a saddle and its ends in our DFT code, with the learned potential PET-MAD choosing the steps, 2 runs (89 atoms): 420 to 689 s each on 16 vCPUs (AMD EPYC, Intel Xeon).", "rev-vdW-DF2 relaxation of a slab in our DFT code (87 atoms): 33 s on 16 vCPUs (AMD EPYC).", "rev-vdW-DF2 single point on a slab in our DFT code, with a search for lower electronic states, 3 runs (87 to 89 atoms): 16 to 177 s each on 16 vCPUs (AMD EPYC).", "r²SCAN+rVV10 single point on a slab in our DFT code, with a search for lower electronic states, 2 runs (87 to 89 atoms): 126 to 278 s each on 16 vCPUs (AMD EPYC, Intel Xeon).", "optB88-vdW single point on a slab in our DFT code, with a search for lower electronic states, 2 runs (87 to 89 atoms): 36 to 60 s each on 16 vCPUs (AMD EPYC, Intel Xeon).", "RPBE single point on a slab in our DFT code, with a search for lower electronic states, 2 runs (87 to 89 atoms): 31 to 33 s each on 16 vCPUs (AMD EPYC).", "searches for saddles and their ends with a learned potential, and not DFT (89 atoms): 8 s on one shared H100.", "rev-vdW-DF2 force constants of an adsorbate by finite differences in our DFT code (89 atoms): 236 s on 16 vCPUs (AMD EPYC)."]}